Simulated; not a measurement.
{"formula": "CsPb2MnCl8", "space_group": "P-1", "property": "band gap", "method": {"name": "HSE06, without phonons or spin–orbit coupling, but for the values that name the coupling", "program": "dft", "known_error": "In our tests on 44 magnetic insulators of 3d metals, HSE06 missed the measured gap, mostly an edge of absorption, by 0.7 eV on average, and was usually too wide."}, "notes": ["Whether the gap is direct is judged in the zone of the magnetic cell, which is twice as large as the crystal's primitive cell and folds its bands.", "That is with the moments along c, and is only an estimate, since a magnet's band edges may be other states in the two methods.", "The remaining notes are on the crystal's structure and ground state.", "r²SCAN+U+rVV10 can choose the wrong magnetic order, or give one to a crystal that really has none."], "values": {"band_gap_eV": 2.05, "gap_type": "indirect", "least_direct_gap_eV": 2.11, "band_gap_with_spin_orbit_eV": 2.06, "sizes_of_the_largest_moments_within_atomic_spheres_μB": {"Mn": 3.73}}, "structure": {"cell": {"a": 6.544, "b": 6.564, "c": 8.525, "alpha": 110.08, "beta": 89.42, "gamma": 91.87}, "sites": [["Cs", "1a", 0, 0, 0], ["Pb", "2i", 0.4567, 0.4471, 0.7397], ["Mn", "1g", 0, 0.5, 0.5], ["Cl", "2i", 0.0379, 0.4129, 0.7765], ["Cl", "2i", 0.2439, 0.2487, 0.3791], ["Cl", "2i", 0.2507, 0.7695, 0.5997], ["Cl", "2i", 0.4858, 0.7779, 0.041]], "relaxed_in": "r²SCAN+U+rVV10 (U = 1.7 eV on Mn)", "starting_structure": "a calculated one from the Alexandria database"}, "ground_state": {"method": "r²SCAN+U+rVV10", "program": "dft", "energy_above_hull_meV_per_atom": 40, "band_gap_eV": 1.04, "band_gap_with_spin_orbit_eV": 1.05, "magnetic_order": "antiferromagnetic"}, "notes_on_the_results": {"notes": ["The gap with spin–orbit coupling is HSE06's, plus the 0.01 eV that the coupling adds to the gap in r²SCAN+U+rVV10 on this structure."]}, "run_times": {"this_property": ["HSE06 single point with band energies (24 atoms, 12 k-points, bands at 6 k-points, spin-polarised): 49 s on 32 vCPUs (Intel Xeon)."]}}